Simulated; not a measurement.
{"formula": "HfVSe4", "space_group": "P2/m", "property": "relaxed structure and formation energy", "method": {"name": "r²SCAN+rVV10", "program": "dft", "known_error": "On layered crystals in our tests, it missed measured formation enthalpies by 0.08 eV per atom and volumes by 1.9% on average. Its competing phases and elements may have used any of our builds. Put on one zero, their energies agreed within 0.13 meV per atom in nine of ten, but about one magnetic run in fifty ended in another state."}, "notes": ["A learned potential took the relaxation's first steps, and DFT finished it. No distortion of lower symmetry was looked for, except any that an order of spins or orbitals brings, so the crystal may be unstable against one.", "The values with spin–orbit coupling rest on a further run, with no atom moved and the spins started along c. All the others leave it out.", "The hull is built from a list of measured and predicted phases of these elements, in the same method. Most of those were relaxed by a learned potential and then loosely by DFT, which in a few left the potential's cell as it was.", "In our tests the cohesive energies of 22 transition metals missed by 0.4 eV per atom on average, and a compound carries its elements' errors in proportion.", "The states at the Fermi level are averaged over about 0.1 eV.", "A label such as Se1 counts that element's sites, in the structure's order.", "The formation energy is relative to hcp Hf, bcc V and trigonal Se.", "Our list of phases has no other structure of this formula, so none was compared.", "Without a U, r²SCAN+rVV10 can turn an insulating sulfide or selenide with moments into a metal, as r²SCAN did GaV₄S₈ in our tests, though most such metals had no gap in HSE06 either.", "r²SCAN+rVV10 can give a metal moments that are too large, or that the real one lacks, and can choose the wrong order."], "caution": "Some of these results are doubtful; see the notes after them.", "values": {"formation_energy_eV_per_atom": -1.142, "energy_above_hull_meV_per_atom": 62, "cohesive_energy_eV_per_atom": 4.88, "band_gap_eV": 0.0, "states_at_fermi_level_per_eV_per_atom": 0.24, "unenhanced_sommerfeld_coefficient_mJ_per_K2_per_mol_of_atoms": 0.58, "density_g_per_cm3": 6.41, "volume_Å3_per_atom": 23.53, "magnetic_order": "ferromagnetic", "kind_of_order_is_decided_in_this_method": false, "net_moment_μB_per_formula_unit": 1.16, "formation_energy_with_spin_orbit_eV_per_atom": -1.143, "band_gap_with_spin_orbit_eV": 0.0, "states_at_fermi_level_with_spin_orbit_per_eV_per_atom": 0.24, "dimensions_of_bonding": 2, "is_polar": false, "nearest_neighbours_Å": {"V–Se": 2.53, "Hf–Se": 2.63}, "neighbours": {"Hf": "6 Se (4 at 2.63 and 2 at 2.64 Å) [HfSe₆ octahedron, angles 86 to 94°]", "V": "6 Se (4 at 2.53 and 2 at 2.57 Å) [VSe₆ octahedron, angles 85 to 95°]", "Se1": "2 V at 2.53 Å and 1 Hf at 2.64 Å", "Se2": "1 V at 2.57 Å and 2 Hf at 2.63 Å"}, "shortest_distances_of_other_pairs_Å": {"Hf–V": 3.59, "Hf–Hf": 3.59, "V–V": 3.59}, "lowest_mixture_of_other_formulas": [{"formula": "V5Se8", "space_group": "C2/m", "share_of_atoms": 0.433, "formation_energy_eV_per_atom": -0.987, "structure_is_from": "the Materials Project"}, {"formula": "HfSe2", "space_group": "P-3m1", "share_of_atoms": 0.3, "formation_energy_eV_per_atom": -1.545, "structure_is_from": "the Materials Project"}, {"formula": "HfSe3", "space_group": "P2_1/m", "share_of_atoms": 0.267, "formation_energy_eV_per_atom": -1.173, "structure_is_from": "the Materials Project"}], "energy_above_that_mixture_meV_per_atom": 62}, "structure": {"cell": {"a": 6.21, "b": 3.586, "c": 6.653, "beta": 107.66}, "sites": [["Hf", "1a", 0, 0, 0], ["V", "1e", 0.5, 0.5, 0], ["Se", "2m", 0.2697, 0, 0.7601], ["Se", "2n", 0.2571, 0.5, 0.251]], "relaxed_in": "r²SCAN+rVV10", "before_relaxation": {"source": "a calculated one from the Alexandria database", "space_group": "P2/m", "cell": {"a": 6.228, "b": 3.584, "c": 7.259, "beta": 105.72}, "sites": [["Hf", "1a", 0, 0, 0], ["V", "1e", 0.5, 0.5, 0], ["Se", "2m", 0.2785, 0, 0.7794], ["Se", "2n", 0.2507, 0.5, 0.2306]]}}, "notes_on_the_results": {"notes": ["Through its 6 Se, Hf shares edges with 2 Hf and 4 V. Through its 6 Se, V shares edges with 4 Hf and 2 V.", "The strongest bonds, judged by their lengths, form layers, and the shortest contact between those is Se–Se at 3.74 Å.", "The magnetic order is undecided, since the lowest states are too close to rank with confidence.", "Its electrons could fill whole bands, but these overlap the next by at least 1.02 eV."]}, "run_times": {"relaxation_and_ground_state": ["The learned potential PET-OMat, first guess at the structure, which DFT may not use (6 atoms): 8 s on 4 vCPUs (Intel Xeon).", "r²SCAN+rVV10 single point, 3 runs (6 atoms): from 11 s (240 k-points, light settings) to 14 s (200 k-points, spin-polarised, light settings) on 4 vCPUs, summing to 37 s.", "r²SCAN+rVV10 single point, 20 runs (spin-polarised, light settings): from 6 s (6 atoms, 240 k-points) to 40 s (24 atoms, 75 k-points) on 16 vCPUs, summing to 4.4 min.", "r²SCAN+rVV10 relaxation, 5 runs (spin-polarised): from 18 s (6 atoms, 270 k-points, 8 steps) to 43 s (12 atoms, 320 k-points, 4 steps) on 16 vCPUs (AMD EPYC), summing to 2.5 min.", "r²SCAN+rVV10 single point with band energies (6 atoms, 640 k-points, bands at 420 k-points, spin-polarised): 22 s on 16 vCPUs (AMD EPYC).", "r²SCAN+rVV10 single point with density of states (6 atoms, 128 k-points, 1,024-point k-mesh for the density of states, spin-polarised): 10 s on 16 vCPUs (AMD EPYC).", "r²SCAN+rVV10+SOC single point with density of states (6 atoms, 128 k-points, 1,024-point k-mesh for the density of states): 42 s on 16 vCPUs (AMD EPYC).", "Together these used 2.2 vCPU-hours."]}}